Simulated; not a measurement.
{"subject": "Segregation of O as an interstitial to the Σ11 (113)[1-10] symmetric tilt boundary of Al3Sc (L12)", "series": ["Guests as interstitials at the Σ11 (113)[1-10] symmetric tilt boundary of Al3Sc (L12), in which the guest changes", "O as an interstitial at the grain boundaries of Al3Sc (L12), in which the boundary changes"], "method": "Plane-wave PAW r²SCAN, at a cutoff of 540 eV, with no spin–orbit coupling, zero-point energy or entropy. The periodic cell has 176 sites and one guest for every 1.11 nm² of the boundary, 10.0 Å from its images. Its size is fixed, and its second boundary, whose atoms are held, is 13.8 Å away. The learned potential PET-MAD proposed forms at the boundary from 66 starts. r²SCAN relaxed 6 of those forms, mostly the likeliest to be lowest. The perfect crystal, in a cell of 108 sites, was searched likewise. Throughout, the perfect crystal included, the guest is an added atom. It may prefer another sort of site, which isn't compared here. A guest beside a vacancy wasn't tried, and a large one may lie lower there. Relaxations ran to 0.015 eV/Å, looser than the program's default, on 4 k-points with a Gaussian smearing of 0.25 eV. Each energy is a single point on 18 k-points, at a smearing of 0.15 eV, with a search for lower electronic states, extrapolated to no smearing. In those the program solves a few k-points and interpolates to the rest, which isn't its default, and the search's trials take a coarser mesh. The other cells' meshes are about as dense. The other methods are such single points on r²SCAN's lowest structures, scaled to their own volume of Al3Sc: PBEsol (510 eV, lengths × 0.9961) and RPBE (510 eV, lengths × 1.0128). Neighbours are an element's atoms up to 1.25 times as far as its nearest. A Bader charge is left out where the program warned that the basins are ill-defined. A segregation energy is a form's energy less that of the guest's lowest form in the perfect crystal, so a negative one means that the boundary binds it. Whether the guest would dissolve or precipitate isn't tested.", "known_errors": "In our tests on 6 cases in conducting compounds, twice the area moved the lowest segregation energy by 0.03 eV on average (3% of the mean size, and at most 0.05 eV), and the change in the work of separation by 0.02 eV on average (2% of the mean size, and at most 0.03 eV). Harder searches on other potentials found a form over 0.05 eV lower, in the bulk or at the boundary, in 1 of 20 random cases, and on the faces in 1 of 20. The wider cells were of NiAl, RuAl and TiN, the searches were in those, ZrN and TaN, and neither had a silicide or an antisite. An added guest in a conducting compound has many forms. ", "lab_check": "Too few measurements could be compared to pass or fail our segregation energies in conducting compounds. Against the only one, a loosely measured free energy in NiAl, r²SCAN bound the guest too strongly, by 438% of the measured size.", "clean_boundary": {"method": "r²SCAN", "crystal": "L12", "sigma": 11, "disorientation_deg": 50.48, "energy_J_m2": 0.538, "excess_volume_A": 0.29, "work_of_separation_J_m2": 2.57, "roomiest_hole_radius_A": 2.23, "roomiest_hole_radius_in_the_bulk_A": 2.04, "repeat_in_coincidence_cells": 1, "found_by": "A search of 1,468 trials on interatomic potentials, ranked by the learned PET-MAD, varied the grains' slide, the boundary's number of atoms and its repeat, at the crystal's composition. r²SCAN relaxed the lowest candidates, and this is the lowest of those that ended soundly, or the simplest that ties with it."}, "in_the_perfect_crystal": [{"form": "interstitial", "r²SCAN": {"nearest_site_of_the_clean_cell_A": 1.7, "guest_to_neighbours_A": {"Al": [1.82, 1.82, 1.82], "Sc": [2.12]}, "guest_Voronoi_volume_A3": 10.5, "largest_move_of_the_host_A": 0.13, "guest_Bader_charge_e": -1.87}}, {"form": "interstitial", "r²SCAN": {"nearest_site_of_the_clean_cell_A": 1.53, "guest_to_neighbours_A": {"Al": [1.76, 1.76], "Sc": [2.21, 2.21]}, "guest_Voronoi_volume_A3": 10.5, "largest_move_of_the_host_A": 0.24, "guest_Bader_charge_e": -1.8, "above_the_lowest_eV": 0.36}}], "at_the_boundary": [{"form": "interstitial, on the plane", "such_places_per_nm2": 1.81, "r²SCAN": {"nearest_site_of_the_clean_cell_A": 1.63, "guest_to_neighbours_A": {"Al": [1.83, 1.83], "Sc": [2.12, 2.12]}, "guest_Voronoi_volume_A3": 11.2, "largest_move_of_the_host_A": 0.21, "guest_Bader_charge_e": -1.76, "segregation_energy_eV": -1.13}}, {"form": "interstitial, on the plane", "such_places_per_nm2": 3.61, "r²SCAN": {"nearest_site_of_the_clean_cell_A": 1.66, "guest_to_neighbours_A": {"Al": [1.83, 1.83, 1.85], "Sc": [2.19]}, "guest_Voronoi_volume_A3": 10.7, "largest_move_of_the_host_A": 0.2, "guest_Bader_charge_e": -1.89, "segregation_energy_eV": -0.66}}, {"form": "interstitial, on the plane", "such_places_per_nm2": 3.61, "r²SCAN": {"nearest_site_of_the_clean_cell_A": 1.82, "guest_to_neighbours_A": {"Al": [1.93, 1.96, 1.97], "Sc": [2.19, 2.19]}, "guest_Voronoi_volume_A3": 10.6, "largest_move_of_the_host_A": 0.13, "guest_Bader_charge_e": -1.87, "segregation_energy_eV": -0.62}}, {"form": "interstitial, 2.0 Å from the plane", "such_places_per_nm2": 3.61, "r²SCAN": {"nearest_site_of_the_clean_cell_A": 1.57, "guest_to_neighbours_A": {"Al": [1.81, 1.81, 1.9], "Sc": [2.13]}, "guest_Voronoi_volume_A3": 11.0, "largest_move_of_the_host_A": 0.25, "segregation_energy_eV": -0.58}}, {"form": "interstitial, 1.3 Å from the plane", "such_places_per_nm2": 7.22, "r²SCAN": {"nearest_site_of_the_clean_cell_A": 1.61, "guest_to_neighbours_A": {"Al": [1.82, 1.83, 1.89], "Sc": [2.17]}, "guest_Voronoi_volume_A3": 11.3, "largest_move_of_the_host_A": 0.21, "guest_Bader_charge_e": -1.86, "segregation_energy_eV": -0.57}}, {"form": "interstitial, on the plane", "such_places_per_nm2": 3.61, "r²SCAN": {"nearest_site_of_the_clean_cell_A": 1.76, "guest_to_neighbours_A": {"Al": [1.86, 1.86], "Sc": [2.3, 2.3, 2.4]}, "guest_Voronoi_volume_A3": 11.0, "largest_move_of_the_host_A": 0.3, "guest_Bader_charge_e": -1.78, "segregation_energy_eV": -0.49}}], "lowest_form": {"segregation_energy_eV": {"r²SCAN": -1.13, "PBEsol": -1.04, "RPBE": -0.98}, "agreement": "The methods agree on the sign. In r²SCAN, PBEsol and RPBE the boundary binds the guest. They span 0.15 eV, or 13% of the largest."}, "cohesion": {"method": "The cell is parted at the weakest cut that was found for the clean boundary (others may be as weak) by 13 Å of vacuum, with a dipole correction, and relaxed. The change in the work of separation is the guest's energy on the faces less that in its lowest form at the boundary (Rice and Wang's measure), so a positive one strengthens it and a negative one embrittles it. This is ideal brittle parting, with no plasticity, and it matters only as far as the guest gathers there. r²SCAN relaxed 3 of the potential's forms on the faces.", "lab_check": "Too few measurements could be compared to pass or fail our changes to cohesion in conducting compounds. r²SCAN had the right sign for 0 of 2 guests that mechanical tests find to strengthen NiAl's boundaries, or for 2 of 2 with the guest left where the cut finds it. No other compound was checked.", "with_the_guest_in_its_lowest_form_on_or_just_under_either_face": {"form": "added, 0.5 Å beyond the outermost plane of a face that ends in Al and Sc", "r²SCAN": {"guest_to_neighbours_A": {"Al": [1.79, 1.79], "Sc": [2.2]}, "largest_move_of_the_host_A": 0.21, "guest_Bader_charge_e": -1.73, "change_in_work_function_eV": -0.02, "segregation_energy_eV": -1.49}, "change_in_work_of_separation_eV_per_guest": {"r²SCAN": -0.36, "PBEsol": -0.4, "RPBE": -0.48}, "at_this_coverage": {"r²SCAN": {"J_m2": -0.05, "percent_of_the_clean_work": -2.0}}, "agreement": "The methods agree on the sign. In r²SCAN, PBEsol and RPBE it lowers the work of separation of the boundary. They span 0.12 eV, or 25% of the largest."}, "with_the_guest_left_where_that_cut_finds_it": "the same form"}, "structure": {"about": "The lowest form at the boundary, relaxed in r²SCAN, in Å, from the guest outwards. The boundary is normal to z.", "cell": [[11.559, 0.0, 0.0], [-2.89, 9.584, 0.0], [0.0, 0.0, 27.679]], "atoms": "O 0.00 0.00 0.00; Al 1.64 -0.81 0.00; Al -1.64 -0.81 0.00; Sc 0.00 1.50 -1.50; Sc 0.00 1.50 1.50; Al 0.00 -1.17 2.72; Al 0.00 -1.17 -2.72; Al -2.91 1.48 -1.39; Al 2.91 1.48 1.39; Al -2.92 1.48 1.39; Al 2.92 1.48 -1.39; Al -1.44 -3.26 -1.37; Al -1.45 -3.26 1.37; Al 1.45 -3.26 -1.37; Al 1.45 -3.26 1.37; Sc 2.90 -1.11 -2.63; Sc 2.89 -1.11 2.63; Sc -2.89 -1.11 -2.64; Sc -2.89 -1.11 2.64; Al 0.00 4.16 0.00; Al -1.45 1.04 -3.87; Al 1.45 1.04 3.87; Al -1.45 1.04 3.87; Al 1.46 1.04 -3.87; Al -4.35 -0.65 0.00; Al 4.35 -0.65 0.00; Al -1.45 3.70 -2.57; Al -1.45 3.71 2.57; Al 1.45 3.71 2.56; Al 1.45 3.71 -2.56; Sc -2.88 4.05 0.00; Sc 2.88 4.05 0.00; Sc 0.00 -3.76 -3.87; Sc 0.00 -3.76 3.87; Al -1.45 -1.58 5.10; Al -1.44 -1.58 -5.10; Al 1.45 -1.58 5.10; Al 1.45 -1.58 -5.10; Al -4.32 -3.26 1.36; Al -4.32 -3.26 -1.36; Al 4.32 -3.26 1.35; Al 4.32 -3.26 -1.36; Al 4.33 1.05 -3.86; Al -4.33 1.05 -3.86; Al -4.33 1.05 3.86; Al 4.33 1.05 3.86; Sc 0.00 3.22 -5.05; Sc 0.00 3.22 5.05; Al -2.89 -3.75 3.82; Al -2.89 -3.75 -3.82; Al 2.89 -3.75 -3.82; Al 2.89 -3.75 3.82; Sc -5.78 1.50 -1.48; Sc -5.78 1.50 1.48; Al -4.32 3.69 2.56; Al -4.32 3.70 -2.56; Al 4.32 3.70 2.56; Al 4.32 3.70 -2.56; Al 0.00 0.61 -6.32; Al 0.00 0.61 6.32; Al 5.78 -1.16 2.57; Al 5.78 -1.15 -2.58; Al 2.89 3.23 5.06; Al 2.89 3.23 -5.06; Al -2.89 3.22 -5.07; Al -2.89 3.22 5.07; Al -4.34 -1.57 -5.08; Al -4.34 -1.57 5.08; Al 4.34 -1.57 5.08; Al 4.34 -1.57 -5.08; Sc -2.89 0.61 -6.32; Sc 2.89 0.61 -6.32; Sc 2.89 0.61 6.32; Sc -2.89 0.61 6.32; Al -5.77 4.20 0.00; Al 1.45 -4.19 -6.32; Al -1.45 -4.19 -6.32; Al -1.45 -4.19 6.32; Al 1.45 -4.19 6.32; Sc 0.00 -2.01 -7.55; Sc 0.00 -2.01 7.56; Sc 5.78 -3.74 -3.84; Sc 5.78 -3.74 3.84; Al 1.44 2.79 -7.54; Al -1.44 2.79 -7.55; Al 1.44 2.79 7.54; Al -1.44 2.79 7.55; Sc -5.78 3.23 5.04; Sc -5.78 3.23 -5.04; Al 2.89 -2.01 7.54; Al -2.89 -2.01 -7.54; Al 2.89 -2.01 -7.54; Al -2.89 -2.01 7.54; Al -5.78 0.62 -6.32; Al -5.78 0.62 6.32; Al 4.33 -4.19 -6.31; Al -4.33 -4.19 -6.31; Al 4.33 -4.19 6.31; Al -4.33 -4.19 6.31; Al -1.45 0.17 -8.78; Al 1.45 0.17 -8.78; Al 1.45 0.17 8.78; Al -1.45 0.17 8.78; Al 4.34 2.79 -7.54; Al 4.34 2.79 7.54; Al -4.34 2.79 -7.55; Al -4.34 2.79 7.55; Sc 5.78 -2.00 -7.54; Sc 5.78 -2.00 7.54; Al 4.33 0.17 -8.78; Al -4.33 0.17 -8.78; Al -4.33 0.17 8.78; Al 4.33 0.17 8.78; Al 0.00 -4.62 -8.80; Al 0.00 -4.62 8.80; Al 0.00 2.35 -10.04; Al 0.00 2.34 10.04; Sc -2.89 -4.63 -8.81; Sc 2.89 -4.63 -8.81; Sc -2.89 -4.63 8.81; Sc 2.89 -4.63 8.81; Al 1.44 -2.44 -9.99; Al -1.44 -2.44 -10.00; Al -1.44 -2.44 10.00; Al 1.44 -2.44 10.00; Sc 2.89 2.34 -10.01; Sc -2.89 2.34 -10.01; Sc 2.89 2.34 10.01; Sc -2.89 2.34 10.01; Al -4.34 -2.44 -9.99; Al 4.34 -2.44 9.99; Al 4.34 -2.44 -9.99; Al -4.34 -2.44 9.99; Sc 0.00 -0.29 -11.23; Sc 0.00 -0.29 11.23; Al 5.78 -4.62 -8.79; Al 5.78 -4.62 8.80; Al -2.89 -0.24 -11.28; Al 2.89 -0.24 -11.28; Al -2.89 -0.24 11.29; Al 2.89 -0.24 11.29; Al -5.78 2.35 -10.03; Al -5.78 2.35 10.04; Al 1.45 4.48 -11.29; Al -1.45 4.48 -11.29; Al 1.45 4.48 11.29; Al -1.45 4.49 11.29; Sc 5.78 -0.29 -11.23; Sc 5.78 -0.29 11.23; Al -1.43 1.87 -12.48; Al 1.44 1.87 -12.48; Al -1.43 1.87 12.49; Al 1.44 1.87 12.49; Al 0.00 -2.88 -12.45; Al 0.00 -2.88 12.45; Al -4.33 4.48 -11.29; Al -4.32 4.48 11.29; Al 4.33 4.48 -11.29; Al 4.33 4.49 11.29; Sc -2.89 -2.89 -12.37; Sc 2.89 -2.89 -12.37; Sc -2.89 -2.89 12.37; Sc 2.89 -2.89 12.37; Al -4.34 1.87 -12.48; Al 4.35 1.87 -12.48; Al -4.34 1.87 12.49; Al 4.35 1.87 12.49; Al -1.41 -0.72 -13.84; Al 1.41 -0.72 -13.84; Al 5.78 -2.88 -12.45; Al 5.78 -2.88 12.45; Al 0.00 4.00 -13.84; Al -4.37 -0.72 -13.84; Al 4.37 -0.72 -13.84; Sc -2.89 4.13 -13.84; Sc 2.89 4.13 -13.84; Al -5.78 4.00 -13.84"}, "run_times": ["relaxations with the learned potential PET-MAD, which propose the guest's sites, 3 runs (108 to 176 atoms): 140 to 351 s each on 16 vCPUs (AMD EPYC).", "r²SCAN relaxation, 11 runs (108 to 177 atoms): 58 to 422 s each on 8 vCPUs (AMD EPYC).", "r²SCAN single point, with a search for lower electronic states, in the DFT code, 3 runs (108 to 109 atoms): 312 to 493 s each on 8 vCPUs (AMD EPYC).", "PBEsol stresses of the perfect crystal, for its lattice, in the DFT code (4 atoms): 5 s on 16 vCPUs (AMD EPYC).", "PBEsol single point, with a search for lower electronic states, in the DFT code, 2 runs (108 to 109 atoms): 144 to 146 s each on 8 vCPUs (AMD EPYC).", "RPBE stresses of the perfect crystal, for its lattice, in the DFT code (4 atoms): 5 s on 16 vCPUs (AMD EPYC).", "RPBE single point, with a search for lower electronic states, in the DFT code, 2 runs (108 to 109 atoms): 130 to 171 s each on 8 vCPUs (AMD EPYC).", "r²SCAN single point, with a search for lower electronic states, in the DFT code, 7 runs (176 to 177 atoms): 1,337 to 2,305 s each on 16 vCPUs (AMD EPYC, Intel Xeon).", "PBEsol single point, with a search for lower electronic states, in the DFT code, 4 runs (176 to 177 atoms): 22 to 35 s each on one H200.", "RPBE single point, with a search for lower electronic states, in the DFT code, 4 runs (176 to 177 atoms): 24 to 34 s each on one H200.", "r²SCAN relaxation, 6 runs (176 to 177 atoms): 13 to 17 s each on one H200.", "r²SCAN single point, with a search for lower electronic states, in the DFT code, 3 runs (176 to 177 atoms): 65 to 81 s each on one H200."]}